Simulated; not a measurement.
{"series": "The Rh adatom on RhAl (CsCl type)", "what_changes": "the face", "about": "These values are gathered from the members' own records, and the series may have further members that aren't given here. A pair of members is compared in the methods that have both. The methods disagree on it if two put it in opposite orders, each by more than any stated margin, and it's otherwise too close to tell if one is within that margin. Signs are counted likewise. A percentage is null where the mean size is within the margin. Agreement between methods doesn't show that they're right.", "quantities": [{"quantity": "its migration barrier in the easiest direction, in eV", "methods_and_checks": ["Plane-wave DFT, on the structures of each member's meta-GGA, which began from a learned potential's search. PBEsol and RPBE are single points. A migration barrier is the highest saddle of the lowest route found on which the defect advances without end, over the lowest form that has the same atoms, which needn't lie on that route. The faces are bare and relaxed, and are ideal cuts unless a note says otherwise. A plane's energy here is the mean of an ideal cut's two sides, so a single face of another plane can be lower. This method missed its lab check. The main method differed from 11 measured barriers of a metal's own adatom, on faces of Al, Cu, Ir, Rh and W, by 22% on average (9 too high), and gave no value for 1 more. Our limit for passing is 20%. Vacancies, formation energies and compounds' faces are unchecked."], "members": [{"member": "(100)"}, {"member": "(110)", "note": "Its cell has 80 sites. The search found other magnetic states, lower by up to 0.16 eV in r²SCAN. Their energies are used, but their structures weren't relaxed again. r²SCAN tends to overstate metals' magnetism.", "r²SCAN": 0.84, "PBEsol": 0.84, "RPBE": 0.84}, {"member": "(111)", "note": "Its cell has 99 sites. In r²SCAN the Al adatom on (111) forms for under 0.15 eV, so in equilibrium this face wouldn't stay as it was cut.", "r²SCAN": 2.13, "PBEsol": 2.24, "RPBE": 1.9}, {"member": "(210)", "note": "Its cell has 84 sites. The search found other magnetic states, lower by up to 0.18 eV in r²SCAN. Their energies are used, but their structures weren't relaxed again. r²SCAN tends to overstate metals' magnetism.", "r²SCAN": 1.56, "PBEsol": 1.48, "RPBE": 1.42}, {"member": "(211)", "note": "Its cell has 64 sites. In r²SCAN the Al adatom on (211) forms for under 0.15 eV, so in equilibrium this face wouldn't stay as it was cut. In r²SCAN the Rh vacancy on (211) forms for under 0.15 eV, so in equilibrium this face wouldn't stay as it was cut.", "r²SCAN": 2.14, "PBEsol": 2.0, "RPBE": 2.0}]}, {"quantity": "its activation energy in the easiest direction, with its effective formation from the bulk at the exact composition, in eV", "methods_and_checks": ["Plane-wave DFT, on the structures of each member's meta-GGA, which began from a learned potential's search. PBEsol and RPBE are single points. A migration barrier is the highest saddle of the lowest route found on which the defect advances without end, over the lowest form that has the same atoms, which needn't lie on that route. The faces are bare and relaxed, and are ideal cuts unless a note says otherwise. A plane's energy here is the mean of an ideal cut's two sides, so a single face of another plane can be lower. This method missed its lab check. The main method differed from 11 measured barriers of a metal's own adatom, on faces of Al, Cu, Ir, Rh and W, by 22% on average (9 too high), and gave no value for 1 more. Our limit for passing is 20%. Vacancies, formation energies and compounds' faces are unchecked."], "members": [{"member": "(110)", "note": "Its cell has 80 sites. The search found other magnetic states, lower by up to 0.16 eV in r²SCAN. Their energies are used, but their structures weren't relaxed again. r²SCAN tends to overstate metals' magnetism.", "r²SCAN": 2.89, "PBEsol": 3.02, "RPBE": 2.56}, {"member": "(111)", "note": "Its cell has 99 sites. In r²SCAN the Al adatom on (111) forms for under 0.15 eV, so in equilibrium this face wouldn't stay as it was cut.", "r²SCAN": 2.41, "PBEsol": 2.56}, {"member": "(210)", "note": "Its cell has 84 sites. The search found other magnetic states, lower by up to 0.18 eV in r²SCAN. Their energies are used, but their structures weren't relaxed again. r²SCAN tends to overstate metals' magnetism.", "r²SCAN": 2.19, "PBEsol": 2.16, "RPBE": 1.85}, {"member": "(211)", "note": "Its cell has 64 sites. In r²SCAN the Al adatom on (211) forms for under 0.15 eV, so in equilibrium this face wouldn't stay as it was cut. In r²SCAN the Rh vacancy on (211) forms for under 0.15 eV, so in equilibrium this face wouldn't stay as it was cut.", "r²SCAN": 3.29, "PBEsol": 3.22, "RPBE": 2.97}], "agreement": {"margin": 0.05, "all methods": {"on_each_member's_sign": {"agree": 4, "disagree": 0}, "on_each_pair's_order": {"agree": 6, "disagree": 0}}, "PBEsol against r²SCAN": {"on_each_member's_sign": {"agree": 4, "disagree": 0}, "on_each_pair's_order": {"agree": 6, "disagree": 0}, "mean_difference": 0.045, "mean_absolute_difference_as_percent_of_the_mean_size": 3.5, "mean_absolute_difference_in_changes_between_members_as_percent_of_their_mean_size": 21.7}, "RPBE against r²SCAN": {"on_each_member's_sign": {"agree": 3, "disagree": 0}, "on_each_pair's_order": {"agree": 3, "disagree": 0}, "mean_difference": -0.33, "mean_absolute_difference_as_percent_of_the_mean_size": 11.8, "mean_absolute_difference_in_changes_between_members_as_percent_of_their_mean_size": 1.8}}}]}